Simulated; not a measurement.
{"fragment": "CH3C(CH)NCCH", "formula": "C5H5N", "face": "CoSi(100)", "about": "Part of a network of reactions for the thermal atomic layer deposition of CoSi on itself. The slab was cut from the crystal at rev-vdW-DF2's lattice (a = 4.419 Å), and is 7.5 Å thick, with its lowest 50% of atoms held and Co and Si outermost. In rev-vdW-DF2 it had the lowest surface energy, by only 1 to 3%, of 29 endings of 6 low-index faces that aren't polar, each in its smallest cell, at chemical potentials midway between those of the film's equilibria with its two neighbouring solids. In rev-vdW-DF2's tests of this slab with Cl, CO and an adatom, a finer k-mesh than the energies' moved an energy of adsorption by up to 0.008 eV (0.5%), a wider cell (where the site was the same) by 0.005 eV (0.3%), and more held layers by 0.01 eV (0.7%), where the percentages are of those energies' mean size. The clean slab has no moment in rev-vdW-DF2, but r²SCAN+rVV10 has a magnetic state that is 20 meV an atom lower, which isn't used.", "method": "Plane-wave PAW DFT. rev-vdW-DF2 made the structures and vibrations, from starts that learned potentials proposed, and r²SCAN+rVV10, optB88-vdW and RPBE are single points on those structures. optB88-vdW is close kin to rev-vdW-DF2, so their agreement shows little, and RPBE has no dispersion, so it binds large fragments too weakly. A star marks what is adsorbed. Each fragment is alone in its cell on a clean face, where a film that grows is crowded and rough. Energies are electronic, with no zero-point energy unless they say so. The slab is Co48Si48, with its lowest 48 atoms held, in a cell of 1.17 nm² by 25 Å, with a dipole correction. Its k-mesh is 2×2 shifted for structures and 3×3 for energies, which are extrapolated from a Gaussian smearing of 0.2 eV. Each energy had a search for lower electronic states. rev-vdW-DF2's also tested for a magnet, and the other methods have spin only where it found one. Free molecules and solids were relaxed in rev-vdW-DF2 too, in cells and meshes of their own, and each method has one cutoff for them and the slab. Atoms count as bonded within 1.22 times the sum of their covalent radii plus 0.1 Å, and hollows of different stacking aren't told apart. Wavenumbers are with the slab held still, so by the reduced mass the stretch of a bond to one of its atoms is too low, by up to about half where that atom is much the lighter.", "search": "The learned potential PET-MAD relaxed 112 starts, which were made by docking it at random sites. It then tried 96 changes to the lowest. Another learned potential relaxed 144 more starts. DFT relaxed 5 of the proposed structures.", "known_errors": ["Against 9 binding energies of H, O and small molecules on Ru, Rh and Ir, derived from measurements, the mean absolute error was 0.33 eV (29% of the mean size) in rev-vdW-DF2, 0.49 (43%) in r²SCAN+rVV10, 0.33 (29%) in optB88-vdW and 0.29 (25%) in RPBE. In rev-vdW-DF2, all of them were too strong. RPBE's error is mostly that of NH₃ and two alkanes, which it binds too weakly or not at all. In rev-vdW-DF2, 7 differences between them of over 0.2 eV (0.61 on average) were 25% off, and 100% had the right sign. So rev-vdW-DF2 missed our pass mark (0.2 eV and 25%, with differences under 50% off and 85% right in sign). Trends between faces are barely tested. No measured case had a halogen, a precursor or a large ligand, or was on Mo or a compound.", "A random 75 early fragments were searched again, about three times as hard and from another seed. In rev-vdW-DF2 that found a state over 0.1 eV lower (3% of a mean formation energy) in 6 of them, by at most 0.8 eV. The larger ones among them had had about 50 to 65 starts on PET-MAD, where later ones have 112."], "first_starts_that_became_something_else_on_PET-MAD": {"cyclo[C(CH3)CHCHCN]*": 1, "CH3CCH* + CHCN*": 1}, "formation_energy_eV": {"reaction": "5 CH4(g) + NH3(g) → CH3C(CH)NCCH* + 9 H2(g)", "rev-vdW-DF2": 5.81, "r²SCAN+rVV10": 6.52, "optB88-vdW": 5.76, "RPBE": 7.59, "range": "1.83 eV, 29% of their mean size (0.76 eV without RPBE)", "signs": "agree"}, "in_rev-vdW-DF2": {"bonded": "C to 1 Co and 1 Si (×2); C to 1 Co", "bonds_to_the_slab_Å": {"C1–Si(s)": [1.88], "C1–Co(s)": [2.03], "C3–Co(s)": [1.9], "C6–Si(s)": [1.88], "C6–Co(s)": [2.05]}, "own_bonds_Å": {"C1–C3": 1.41, "C3–N4": 1.25, "N4–C5": 1.32, "C5–C6": 1.43, "C5–C8": 1.51}, "bader_charge_e": -1.55, "bader_charges_e": {"C1": -0.74, "C3": 0.55, "N4": -1.33, "C5": 0.56, "C6": -0.81, "C8": 0.03}, "work_function_eV": {"clean": 4.79, "with_it": 4.3}, "d_band_centre_of_the_bonded_atoms_when_clean_eV": -1.05, "largest_move_of_a_slab_atom_Å": 0.17, "wavenumbers_cm-1": "77 112 131 165 243 279 315 348 405 485 503 536 617 626 734 742 784 960 991 1022 1056 1144 1297 1349 1379 1429 1437 1779 2945 2985 3007 3020 3049", "poses_and_their_eV_above_it_on_the_structures_mesh": [["C to 1 Co and 1 Si (×2); C to 1 Co", 0.0], ["C to 1 Co and 1 Si (×2); C to 1 Co", 0.18], ["C to 1 Co and 1 Si (×2); C to 2 Co and 1 Si; N to 1 Co", 0.3], ["C to 1 Co and 1 Si (×2); C to 2 Co", 0.42]], "structure_Å": "C1 0.00 0.00 1.54; H2 -0.34 -0.78 2.23; C3 1.28 0.58 1.66; N4 2.02 1.27 2.40; C5 3.04 2.11 2.45; C6 3.16 3.26 1.61; H7 3.75 4.07 2.06; C8 4.00 1.91 3.60; H9 4.23 0.85 3.73; H10 4.92 2.47 3.44; H11 3.53 2.26 4.53; Si(s) -1.01 0.71 0.12; Co(s) 1.30 -0.39 0.03; Si(s) 2.12 3.78 0.13; Co(s) 4.33 2.68 0.03"}, "run_times": ["a search for a fragment's poses with the learned potential PET-MAD (107 atoms): 787 s on 16 vCPUs (AMD EPYC).", "relaxations with a learned potential, and not DFT (107 atoms): 20 s on one shared H100.", "rev-vdW-DF2 relaxation of a slab, 6 runs (96 to 107 atoms): 26 to 654 s each on 16 vCPUs (AMD EPYC, Intel Xeon).", "rev-vdW-DF2 single point on a slab, with a search for lower electronic states, 3 runs (96 to 107 atoms): 18 to 1,306 s each on 16 vCPUs (AMD EPYC, Intel Xeon).", "r²SCAN+rVV10 single point on a slab, with a search for lower electronic states, 2 runs (96 to 107 atoms): 158 to 173 s each on 16 vCPUs (AMD EPYC).", "optB88-vdW single point on a slab, with a search for lower electronic states, 2 runs (96 to 107 atoms): 42 to 120 s each on 16 vCPUs (AMD EPYC, Intel Xeon).", "RPBE single point on a slab, with a search for lower electronic states, 2 runs (96 to 107 atoms): 36 to 148 s each on 16 vCPUs (AMD EPYC, Intel Xeon).", "rev-vdW-DF2 force constants of an adsorbate by finite differences in the DFT code, 2 runs (107 atoms): 515 to 644 s each on 16 vCPUs (AMD EPYC)."]}